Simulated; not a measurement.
{"formula": "Ga2SnSe4", "space_group": "Cccm", "property": "Seebeck coefficient against doping and temperature", "of": {"carriers": "electrons"}, "method": {"name": "Boltzmann equation at a constant relaxation time, on HSE06's bands with spin–orbit coupling, as our own script fitted them to its levels and r²SCAN's", "program": "The DFT code and BoltzTraP2 26.3.1", "known_error": "In our only tests with gaps over 1 eV in r²SCAN, on three oxides and TiCoSb, whose gaps reach 2.2 eV, it fell short of all 14 measured coefficients, typically by a third. Our checks add no k-points between the lines that a note describes, so a value can occasionally be off by several times what they show, above all where many bands cross near an edge, as in a supercell."}, "notes": ["Each mass is that of one parabolic band with as many electrons and the same conductivity or Seebeck coefficient.", "The values without an axis are for grains of all orientations side by side.", "While one sign of carrier conducts, the coefficient depends on how the relaxation time changes with energy, and not on its length. The second set of values has scattering in proportion to the density of states, which in doped crystals missed measurements by more, nearly always falling short, and sometimes had the wrong sign.", "The highest power factor is sought among the dopings of 10¹⁷ to 10²¹ per cm³ that give the coefficient the carriers' own sign, and leave the Fermi level within 0.5 eV of the gap.", "Doping only moves the Fermi level in the static crystal's bands, which is crude at 10²¹ per cm³. Phonon drag and polarons are left out, and whether the crystal can be so doped or so heated isn't calculated.", "The remaining notes are on the crystal's structure and ground state.", "The gap in r²SCAN+rVV10 is typically 20 to 30% too narrow, by our tests."], "structure": {"cell": {"a": 6.26, "b": 10.628, "c": 10.673}, "sites": [["Ga", "8l", 0.0017, 0.2622, 0], ["Sn", "4a", 0, 0, 0.25], ["Se", "8k", 0.25, 0.25, 0.1736], ["Se", "8l", 0.2325, 0.9227, 0]], "relaxed_in": "r²SCAN+rVV10", "starting_structure": "a calculated one from the Alexandria database"}, "values": {"net_doping_per_cm3": [1e+18, 1e+19, 1e+20, 1e+21], "seebeck_coefficient_microvolt_per_K": {"300 K": [-512, -318, -149, -58], "600 K": [-634, -437, -249, -100], "900 K": [-699, -501, -307, -133]}, "seebeck_coefficient_with_scattering_by_density_of_states_microvolt_per_K": {"300 K": [-420, null, -73, 2], "600 K": [-538, -341, -155, -35], "900 K": [-613, -415, -223, -80]}, "seebeck_coefficient_by_axis_microvolt_per_K": {"a": {"300 K": [-515, -320, -149, -49], "600 K": [-630, -433, -243, -94], "900 K": [-694, -496, -302, -129]}, "b": {"300 K": [-504, -308, -136, -105], "600 K": [-649, -452, -269, -143], "900 K": [-733, -535, -342, -171]}, "c": {"300 K": [-514, -320, -153, -49], "600 K": [-632, -435, -245, -87], "900 K": [-690, -492, -297, -117]}}, "conductivity_over_relaxation_time_1e18_per_ohm_m_s": {"300 K": [0.077, 0.76, 6.8, 37], "600 K": [0.053, 0.52, 4.9, 33], "900 K": [0.039, 0.39, 3.7, 29]}, "conductivity_over_relaxation_time_by_axis_1e18_per_ohm_m_s": {"a": {"300 K": [0.074, 0.73, 6.6, 33], "600 K": [0.05, 0.5, 4.6, 29], "900 K": [0.036, 0.36, 3.4, 25]}, "b": {"300 K": [0.039, 0.38, 3.2, 19], "600 K": [0.026, 0.26, 2.4, 20], "900 K": [0.022, 0.22, 2.1, 19]}, "c": {"300 K": [0.12, 1.2, 11, 60], "600 K": [0.082, 0.82, 7.7, 49], "900 K": [0.059, 0.59, 5.7, 41]}}, "undoped_seebeck_coefficient_microvolt_per_K": {"900 K": 56}, "undoped_seebeck_coefficient_with_scattering_by_density_of_states_microvolt_per_K": {"900 K": 545}, "undoped_seebeck_coefficient_by_axis_microvolt_per_K": {"a": {"900 K": -686}, "b": {"900 K": 262}, "c": {"900 K": 216}}, "undoped_conductivity_over_relaxation_time_1e18_per_ohm_m_s": {"900 K": 4.5e-05}, "undoped_conductivity_over_relaxation_time_by_axis_1e18_per_ohm_m_s": {"a": {"900 K": 2.6e-05}, "b": {"900 K": 3.2e-05}, "c": {"900 K": 7.8e-05}}, "undoped_carriers_of_each_sign_per_cm3": {"900 K": 540000000000000.0}, "fermi_level_above_the_conduction_band_bottom_eV": {"300 K": [-0.08, -0.02, 0.06, 0.19], "600 K": [-0.24, -0.12, 0.0, 0.17], "900 K": [-0.44, -0.26, -0.08, 0.14]}, "conductivity_mass_in_electron_masses": {"300 K": [0.36, 0.37, 0.41, 0.75], "600 K": [0.53, 0.54, 0.58, 0.86], "900 K": [0.72, 0.73, 0.75, 0.98]}, "seebeck_mass_in_electron_masses": {"300 K": [1.2, 1.2, 1.3, 2.0], "600 K": [1.5, 1.5, 1.6, 1.8], "900 K": [1.6, 1.6, 1.7, 1.7]}, "highest_power_factor_over_relaxation_time_1e10_W_per_m_K2_s": {"300 K": 15, "600 K": 38, "900 K": 54}, "doping_at_that_power_factor_per_cm3": {"300 K": 2e+20, "600 K": 4e+20, "900 K": 6e+20}, "seebeck_coefficient_at_that_power_factor_microvolt_per_K": {"300 K": -124, "600 K": -153, "900 K": -170}, "gap_of_these_bands_eV": 1.98}, "ground_state": {"method": "r²SCAN+rVV10", "program": "dft", "energy_above_hull_meV_per_atom": 38, "magnetic_order": "none"}, "notes_on_the_results": {"notes": ["The bands are r²SCAN's, corrected by a fit to HSE06's own levels at 37 k-points. Near the edges the fit misses a point that is left out of it by about 5 meV, on average.", "The bands have a gap of 1.98 eV, against a gap of 1.61 eV in r²SCAN with spin–orbit coupling.", "Within 0.3 eV of their bottom, the conduction bands have minima at a point near k = (0.28, 1, 0) (2 valleys), at a point near k = (0.24, 0.29, 0) (4 valleys, 0.02 eV higher), at a point near k = (0, 0.72, 0) (2 valleys, 0.12 eV higher), at a point near k = (0.18, 0.82, 0.5) (4 valleys, 0.19 eV higher) and further off at other points. Here k is in the reciprocal axes of the conventional cell. Valleys with a barrier of under 15 meV between them count as one. Where two bands cross, the interpolation can make the crossing look like a valley.", "The sums count the calculated bands' states within 1.2 eV of the band edges, with BoltzTraP2's limit on the Fermi function's argument (fd._FD_XMAX) set to 60. For the second set, our script finds the mean squared velocity at each energy in bins of 0.005 meV, on up to eight randomly shifted k-meshes.", "BoltzTraP2 interpolated the bands from 808 k-points that symmetry leaves distinct, and misses further points near the edges by about 1 meV. The crystal's lattice planes lie up to 10.7 Å apart, so each k-point near a band edge was put on a line of 12 across the zone, at right angles to those planes. As a check, the sums were repeated with lines of half as many, and with a Fourier series that is smoother from one line to the next, each time with other random shifts. That changes the given tables of Seebeck coefficients and conductivities by 4% or less, with a coefficient's size taken as at least 86 μV/K and at most 500. Any that it changes by over 5%, or doesn't give, is null, as is an axis's coefficient wherever its conductivity is. So is any mass or power factor that rests on one, or itself changes by over 10%, or whose best doping isn't settled.", "The undoped values hang on the gap, and the coefficient above all on the assumption that electrons and holes have the same relaxation time. At 900 K they hold only for a perfect crystal, since a real one's defects can outnumber so few carriers. At 300 and 600 K so few carriers cross the gap that they aren't given."]}, "run_times": {"this_property": ["r²SCAN single point, 2 runs (14 atoms): 9 s (32 k-points) and 16 s (108 k-points) on 4 vCPUs (AMD EPYC).", "r²SCAN single point with band energies (14 atoms, 32 k-points, bands at 55 k-points): 11 s on 16 vCPUs (AMD EPYC).", "r²SCAN single point with band energies (14 atoms, 32 k-points, bands at 32 k-points): 31 s on 4 vCPUs (AMD EPYC).", "r²SCAN+SOC single point with band energies, 9 runs (14 atoms, 32 k-points): from 14 s (bands at 26 k-points) to 63 s (bands at 56 k-points) on 16 vCPUs, summing to 5.5 min.", "Gaussian-process model of a hybrid's correction to the bands, 3 runs: 1 to 2 s each on 4 vCPUs (AMD EPYC), summing to 5 s.", "HSE06+SOC single point with band energies, 5 runs (14 atoms, 16 k-points, bands at 6 k-points, light settings): 86 s to 2.2 min each on 32 vCPUs (Intel Xeon), summing to 8.6 min.", "r²SCAN+SOC single point with band energies, 6 runs (14 atoms, 32 k-points): from 57 s (bands at 73 k-points) to 2.1 min (bands at 74 k-points) on 16 vCPUs (Intel Xeon), summing to 10 min.", "BoltzTraP2, band interpolation and Boltzmann transport, 3 runs (14 atoms, 12 bands): from 10 s (740 irreducible k-points) to 13 s (808 irreducible k-points) on 4 vCPUs (AMD EPYC), summing to 33 s.", "BoltzTraP2, band interpolation and search for valleys (14 atoms, 12 bands, 374 irreducible k-points): 2 s on 4 vCPUs (AMD EPYC).", "Together these used 8.9 vCPU-hours."]}}